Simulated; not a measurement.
{"formula": "Sc4ZrAl5", "space_group": "P4/mmm", "property": "plasma frequency and Fermi velocity", "method": {"name": "r²SCAN", "program": "The DFT code and BoltzTraP2 26.3.1", "known_error": "In our tests on 28 metals, its plasma frequencies missed the measured ones by 13% in the median and were mostly too high, most of all in the magnets Fe and FeSn, at 1.7 and 2.6 times the measured."}, "notes": ["BoltzTraP2 interpolated the bands from 1834 irreducible k-points. The sums over the Fermi surface are at 300 K, without spin–orbit coupling. The plasma frequency is Drude's, unscreened. All electrons are taken to have one mean free path λ, which isn't calculated. Correlations that make electrons heavier are left out."], "structure": {"cell": {"a": 3.347, "c": 17.092}, "sites": [["Sc", "2g", 0, 0, 0.2024], ["Sc", "2g", 0, 0, 0.4009], ["Zr", "1a", 0, 0, 0], ["Al", "1d", 0.5, 0.5, 0.5], ["Al", "2h", 0.5, 0.5, 0.1018], ["Al", "2h", 0.5, 0.5, 0.3018]], "relaxed_in": "r²SCAN", "starting_structure": "a calculated one from the Alexandria database"}, "values": {"plasma_frequency_eV": 2.92, "rms_fermi_velocity_1e5_m_per_s": 3.52, "resistivity_times_mean_free_path_1e-16_ohm_m2": 22.2, "lowest_plasma_frequency_eV": 2.1, "highest_plasma_frequency_eV": 3.25, "resistivity_times_mean_free_path_along_best_axis_1e-16_ohm_m2": 18.5, "resistivity_times_mean_free_path_along_worst_axis_1e-16_ohm_m2": 36.8}, "ground_state": {"method": "r²SCAN", "program": "dft", "energy_above_hull_meV_per_atom": 46, "magnetic_order": "none"}, "notes_on_the_results": {"notes": ["The plasma frequency is 3.25 eV in the ab plane and 2.10 along c, with a root mean square of 2.92. On their own k-mesh, these sums have 0.50 states per eV and atom at the Fermi level.", "The resistivity times λ is 18.5 × 10⁻¹⁶ Ω m² in the ab plane and 36.8 along c, with a harmonic mean of 22.2."]}, "run_times": {"this_property": ["r²SCAN single point with band energies (10 atoms, 288 k-points, bands at 56 k-points): 13 s on 4 vCPUs (AMD EPYC).", "r²SCAN single point with band energies, 8 runs (10 atoms, 288 k-points): from 9 s (bands at 128 k-points) to 25 s (bands at 1,834 k-points) on 16 vCPUs (AMD EPYC), summing to 1.8 min.", "BoltzTraP2, band interpolation and Boltzmann transport, 5 runs (10 atoms, 8 bands): from 3 s (56 irreducible k-points) to 35 s (1,834 irreducible k-points) on 4 vCPUs (AMD EPYC), summing to 52 s.", "Together these used 33 vCPU-minutes."]}}